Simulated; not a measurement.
{"formula": "Hf3InP", "space_group": "Cmcm", "property": "Bader charges", "method": {"name": "r²SCAN, with Bader's analysis of the density", "program": "our DFT code", "known_error": "In our tests on over 100 crystals, our DFT code's and VASP's mean charges of an element differed by 0.01 e in the median, and by about 0.3 e at most, in perchlorates, where our DFT code's match a calculation with all the electrons."}, "notes": ["A Bader charge is not an oxidation state: in a salt it's usually smaller, and in an alloy it also counts how the atoms share the space.", "Our own script averages the atoms' charges, and gives any maximum of the density on a bond between two like atoms of a non-metal or metalloid to those atoms.", "Electrons between the atoms, as in an electride, count as an atom's unless the density has a maximum there.", "The values leave out spin–orbit coupling."], "values": {"mean_charges_e": {"Hf": 1.19, "In": -1.44, "P": -2.13}, "mean_basin_volumes_Å3": {"Hf": 17.6, "In": 28.6, "P": 22.1}}, "structure": {"cell": {"a": 3.605, "b": 11.806, "c": 9.734}, "sites": [["Hf", "4c", 0, 0.0402, 0.25], ["Hf", "8f", 0, 0.359, 0.0511], ["In", "4c", 0, 0.7419, 0.25], ["P", "4a", 0, 0, 0]], "relaxed_in": "r²SCAN", "starting_structure": "a calculated one from the Open Quantum Materials Database"}, "ground_state": {"method": "r²SCAN", "program": "our DFT code", "energy_above_hull_meV_per_atom": 90, "magnetic_order": "none"}, "run_times": {"this_property": ["Our DFT code, r²SCAN single point with Bader charges (10 atoms, 432 k-points): 84 s on 4 vCPUs (Intel Xeon)."]}}